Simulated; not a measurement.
{"formula": "BaNiSi2", "space_group": "Pmmn", "property": "Bader charges", "method": {"name": "r²SCAN, with Bader's analysis of the density", "program": "our DFT code", "known_error": "In our tests on over 100 crystals, our DFT code's and VASP's mean charges of an element differed by 0.01 e in the median, and by about 0.3 e at most, in perchlorates, where our DFT code's match a calculation with all the electrons."}, "notes": ["A Bader charge is not an oxidation state: in a salt it's usually smaller, and in an alloy it also counts how the atoms share the space.", "Our own script averages the atoms' charges, and gives any maximum of the density on a bond between two like atoms of a non-metal or metalloid to those atoms.", "Electrons between the atoms, as in an electride, count as an atom's unless the density has a maximum there."], "structure": {"origin_choice": 2, "cell": {"a": 3.932, "b": 6.473, "c": 6.508}, "sites": [["Ba", "2a", 0.25, 0.25, 0.113], ["Ni", "2b", 0.25, 0.75, 0.4275], ["Si", "4e", 0.25, 0.0555, 0.6197]], "relaxed_in": "r²SCAN", "starting_structure": "a calculated one from the Alexandria database"}, "values": {"mean_charges_e": {"Ba": 1.13, "Ni": -0.72, "Si": -0.21}, "mean_basin_volumes_Å3": {"Ba": 27.9, "Ni": 16.5, "Si": 19.2}}, "ground_state": {"method": "r²SCAN", "program": "our DFT code", "energy_above_hull_meV_per_atom": 0, "magnetic_order": "none"}, "run_times": {"this_property": ["Our DFT code, r²SCAN single point with Bader charges (8 atoms, 540 k-points): 25 s on 4 vCPUs (AMD EPYC)."]}}